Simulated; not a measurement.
{"formula": "FeAs", "space_group": "Pnma", "property": "shifts of the vibrations at Γ with pressure", "method": {"name": "harmonic modes at Γ, from force constants by displacements in r²SCAN, in cells with 2% less and more volume, with the shape and atoms relaxed, in the same magnetic order", "program": "The DFT code, with our own scripts for the modes and their slopes", "known_error": "In our only test on a metal, Sb, the slope was nearly twice the measured one, while in 14 insulators without moments, half of 62 measured slopes, all under 10 cm⁻¹ per GPa, were met within 0.4."}, "notes": ["A Grüneisen parameter is −d ln ν/d ln V, and a slope is that times the frequency over the bulk modulus, both at zero pressure and 0 K.", "In our tests, two codes' Grüneisen parameters differed by up to 0.15 for lines above 170 cm⁻¹, and mostly by up to 0.4 for those from 90 to 150, and none under 90 was compared. For a line near 90 cm⁻¹ that pressure softens fast, they were −5.9 and −4.4.", "In our tests on 20 non-magnetic metals in r²SCAN, 1.5 times the k-points along each axis changed the highest line's Grüneisen parameter by 3% or less in 18, and by 10 and 14% in the other two.", "The k-points can move a metal's low modes far: in our tests a denser mesh raised one by half in one metal, and made a large imaginary one real in another.", "The remaining notes are on the crystal's structure and ground state.", "r²SCAN can give a metal moments that are too large, or that the real one lacks, and can choose the wrong order."], "caution": "Some of these results are doubtful; see the notes after them.", "structure": {"cell": {"a": 5.531, "b": 3.336, "c": 6.076}, "sites": [["Fe", "4c", 0.0042, 0.25, 0.2044], ["As", "4c", 0.2065, 0.25, 0.5744]], "relaxed_in": "r²SCAN", "starting_structure": "a measured one from the Crystallography Open Database"}, "values": {"highest_mode_slope_cm-1_per_GPa": 4.9, "highest_mode_gruneisen_parameter": 1.48, "least_gruneisen_parameter_of_modes_from_50_cm-1": 0.94, "modes": [{"frequency_cm-1": 131, "symmetry": "B1g", "allowed_in": "Raman", "gruneisen_parameter": 1.5, "slope_cm-1_per_GPa": 2.1, "kinetic_energy_and_motion": "As 54%, Fe 46%"}, {"frequency_cm-1": 148, "symmetry": "Ag", "allowed_in": "Raman", "gruneisen_parameter": 2.7, "slope_cm-1_per_GPa": 4.3, "kinetic_energy_and_motion": "As 59%, Fe 41%"}, {"frequency_cm-1": 164, "symmetry": "Au", "allowed_in": "neither Raman nor infrared", "gruneisen_parameter": 2.4, "slope_cm-1_per_GPa": 4.3, "kinetic_energy_and_motion": "Fe 78%, As 22%"}, {"frequency_cm-1": 167, "symmetry": "B1u", "allowed_in": "infrared", "gruneisen_parameter": 1.4, "slope_cm-1_per_GPa": 2.5, "kinetic_energy_and_motion": "As 90%"}, {"frequency_cm-1": 172, "symmetry": "Ag", "allowed_in": "Raman", "gruneisen_parameter": 1.77, "slope_cm-1_per_GPa": 3.3, "kinetic_energy_and_motion": "As 65%, Fe 35%"}, {"frequency_cm-1": 175, "symmetry": "B3g", "allowed_in": "Raman", "gruneisen_parameter": 1.59, "slope_cm-1_per_GPa": 3.0, "kinetic_energy_and_motion": "As 63%, Fe 37%"}, {"frequency_cm-1": 181, "symmetry": "Au", "allowed_in": "neither Raman nor infrared", "gruneisen_parameter": 0.94, "slope_cm-1_per_GPa": 1.8, "kinetic_energy_and_motion": "As 78%, Fe 22%"}, {"frequency_cm-1": 186, "symmetry": "B3u", "allowed_in": "infrared", "gruneisen_parameter": 1.7, "slope_cm-1_per_GPa": 3.4, "kinetic_energy_and_motion": "Fe 91%; stretches Fe–As"}, {"frequency_cm-1": 191, "symmetry": "B3g", "allowed_in": "Raman", "gruneisen_parameter": 2.44, "slope_cm-1_per_GPa": 5.0, "kinetic_energy_and_motion": "Fe 63%, As 37%"}, {"frequency_cm-1": 192, "symmetry": "B2g", "allowed_in": "Raman", "gruneisen_parameter": 1.38, "slope_cm-1_per_GPa": 2.9, "kinetic_energy_and_motion": "As 85%"}, {"frequency_cm-1": 210, "symmetry": "B3u", "allowed_in": "infrared", "gruneisen_parameter": 1.46, "slope_cm-1_per_GPa": 3.3, "kinetic_energy_and_motion": "As 78%, Fe 22%"}, {"frequency_cm-1": 213, "symmetry": "Ag", "allowed_in": "Raman", "gruneisen_parameter": 1.11, "slope_cm-1_per_GPa": 2.6, "kinetic_energy_and_motion": "Fe 65%, As 35%"}, {"frequency_cm-1": 219, "symmetry": "B1g", "allowed_in": "Raman", "gruneisen_parameter": 2.36, "slope_cm-1_per_GPa": 5.6, "kinetic_energy_and_motion": "Fe 54%, As 46%; stretches Fe–As"}, {"frequency_cm-1": 225, "symmetry": "B2u", "allowed_in": "infrared", "gruneisen_parameter": 2.04, "slope_cm-1_per_GPa": 5.0, "kinetic_energy_and_motion": "Fe 57%, As 43%; stretches Fe–As"}, {"frequency_cm-1": 227, "symmetry": "B2g", "allowed_in": "Raman", "gruneisen_parameter": 2.16, "slope_cm-1_per_GPa": 5.3, "kinetic_energy_and_motion": "As 76%, Fe 24%"}, {"frequency_cm-1": 250, "symmetry": "B2g", "allowed_in": "Raman", "gruneisen_parameter": 1.88, "slope_cm-1_per_GPa": 5.1, "kinetic_energy_and_motion": "Fe 79%, As 21%"}, {"frequency_cm-1": 258, "symmetry": "B3u", "allowed_in": "infrared", "gruneisen_parameter": 1.71, "slope_cm-1_per_GPa": 4.8, "kinetic_energy_and_motion": "As 55%, Fe 45%; stretches Fe–As"}, {"frequency_cm-1": 265, "symmetry": "Ag", "allowed_in": "Raman", "gruneisen_parameter": 2.04, "slope_cm-1_per_GPa": 5.8, "kinetic_energy_and_motion": "Fe 58%, As 42%; stretches Fe–As"}, {"frequency_cm-1": 273, "symmetry": "B1u", "allowed_in": "infrared", "gruneisen_parameter": 1.61, "slope_cm-1_per_GPa": 4.7, "kinetic_energy_and_motion": "Fe 57%, As 43%; stretches Fe–As"}, {"frequency_cm-1": 306, "symmetry": "B2g", "allowed_in": "Raman", "gruneisen_parameter": 1.58, "slope_cm-1_per_GPa": 5.2, "kinetic_energy_and_motion": "Fe 82%, As 18%; stretches Fe–As"}, {"frequency_cm-1": 309, "symmetry": "B1u", "allowed_in": "infrared", "gruneisen_parameter": 1.48, "slope_cm-1_per_GPa": 4.9, "kinetic_energy_and_motion": "Fe 90%"}], "bulk_modulus_GPa": 93, "percent_change_of_axes_for_1_percent_of_volume": {"a": 0.24, "b": 0.44, "c": 0.32}}, "measured": ["Measured: bulk modulus 113.5 GPa (orthorhombic MnP-type, powder, 300 K, x-ray diffraction in diamond anvil cell)."], "ground_state": {"method": "r²SCAN", "program": "dft", "energy_above_hull_meV_per_atom": 0, "magnetic_order": "antiferromagnetic"}, "notes_on_the_results": {"notes": ["If it's really a metal, free electrons largely hide the infrared lines.", "A separate calculation of its harmonic spectrum, by frozen waves, found no imaginary mode at its own wavevectors."]}, "run_times": {"this_property": ["r²SCAN relaxation in a fixed cell, 6 runs (8 atoms, 792 k-points, spin-polarised): from 35 s (1 step) to 81 s (4 steps) on 16 vCPUs (AMD EPYC), summing to 5.9 min.", "r²SCAN finite-difference Γ-point phonons with their ground state, 3 runs (8 atoms, 792 k-points, spin-polarised): 15 to 19 min each on 16 vCPUs, summing to 51 min.", "Together these used 15 vCPU-hours."]}}